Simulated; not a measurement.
{"formula": "K6SbF12", "space_group": "R-3", "property": "relaxed structure and formation energy", "method": {"name": "r²SCAN", "program": "dft", "known_error": "On oxides and halides in our tests, it missed measured formation enthalpies by 0.07 eV per atom and volumes by 1% on average. Its competing phases and elements may have used any of our builds. Put on one zero, their energies agreed within 0.13 meV per atom in nine of ten, but about one magnetic run in fifty ended in another state."}, "notes": ["A learned potential took the relaxation's first steps, and DFT finished it. No distortion of lower symmetry was looked for, except any that an order of spins or orbitals brings, so the crystal may be unstable against one.", "The values with spin–orbit coupling rest on a further run, with no atom moved and the spins started along c. All the others leave it out.", "The hull is built from a list of measured and predicted phases of these elements, in the same method. Most of those were relaxed by a learned potential and then loosely by DFT, which in a few left the potential's cell as it was.", "The states at the Fermi level are averaged over about 0.1 eV.", "A label such as F1 counts that element's sites, in the structure's order.", "The formation energy is relative to bcc K, rhombohedral Sb and F₂ molecules.", "Our list of phases has no other structure of this formula, so none was compared.", "r²SCAN can give a metal moments that are too large, or that the real one lacks, and can choose the wrong order."], "caution": "Some of these results are doubtful; see the notes after them.", "values": {"formation_energy_eV_per_atom": -2.659, "energy_above_hull_meV_per_atom": 66, "cohesive_energy_eV_per_atom": 3.62, "band_gap_eV": 0.0, "states_at_fermi_level_per_eV_per_atom": 0.64, "unenhanced_sommerfeld_coefficient_mJ_per_K2_per_mol_of_atoms": 1.51, "density_g_per_cm3": 2.46, "volume_Å3_per_atom": 20.77, "magnetic_order": "ferromagnetic", "kind_of_order_is_decided_in_this_method": false, "net_moment_μB_per_formula_unit": 1.0, "formation_energy_with_spin_orbit_eV_per_atom": -2.657, "band_gap_with_spin_orbit_eV": 0.0, "states_at_fermi_level_with_spin_orbit_per_eV_per_atom": 0.64, "dimensions_of_bonding": 3, "is_polar": false, "nearest_neighbours_Å": {"Sb–F": 1.9, "K–F": 2.51}, "neighbours": {"K": "7 F (4 at 2.51 to 2.58 and 3 at 2.91 to 3.42 Å)", "Sb": "6 F at 1.90 Å [SbF₆ octahedron]", "F1": "4 K (2 at 2.51, 1 at 2.57 and 1 at 2.58 Å)", "F2": "1 Sb at 1.90 Å and 3 K (1 at 2.91, 1 at 3.11 and 1 at 3.42 Å)"}, "shortest_distances_of_other_pairs_Å": {"K–K": 3.9}, "lowest_mixture_of_other_formulas": [{"formula": "KF", "space_group": "Fm-3m", "share_of_atoms": 0.421, "formation_energy_eV_per_atom": -2.929, "structure_is_from": "the Materials Project"}, {"formula": "KSbF6", "space_group": "Ia-3", "share_of_atoms": 0.421, "formation_energy_eV_per_atom": -2.775, "structure_is_from": "the Materials Project"}, {"formula": "KF2", "space_group": "I4/mmm", "share_of_atoms": 0.158, "formation_energy_eV_per_atom": -2.048, "structure_is_from": "our own calculations"}], "energy_above_that_mixture_meV_per_atom": 66}, "structure": {"cell": {"a": 11.376, "c": 10.562}, "sites": [["K", "18f", 0.0326, 0.2398, 0.6389], ["Sb", "3a", 0, 0, 0], ["F", "18f", 0.0281, 0.2299, 0.3945], ["F", "18f", 0.0281, 0.1491, 0.8978]], "relaxed_in": "r²SCAN", "before_relaxation": {"source": "a calculated one from the Alexandria database", "space_group": "R-3", "cell": {"a": 11.54, "c": 10.744}, "sites": [["K", "18f", 0.0318, 0.238, 0.64], ["Sb", "3a", 0, 0, 0], ["F", "18f", 0.0279, 0.2305, 0.3967], ["F", "18f", 0.0359, 0.1515, 0.8981]]}}, "notes_on_the_results": {"notes": ["The relaxed crystal is itself among the listed phases, one from Alexandria.", "The magnetic order is undecided, since the lowest states are too close to rank with confidence.", "Any gap is under 0.05 eV. Its Fermi level lies less than 0.1 eV below a gap of about 3.9 eV, with 1 hole between them for every 19 atoms. The crystal's carriers and moments are those of holes in its anions' p bands. A functional without exact exchange spreads such holes too far, and so can a hybrid on the same symmetric structure. A real crystal would probably trap them, on single anions or in bonds between two, and not be a magnetic metal."]}, "run_times": {"relaxation_and_ground_state": ["The learned potential PET-MAD, first guess at the structure, which DFT may not use (19 atoms): 12 s on 4 vCPUs (Intel Xeon).", "r²SCAN single point, 2 runs (19 atoms): 24 s (3×3×3 k-mesh, spin-polarised) and 24 s (100 k-points, light settings) on 4 vCPUs (Intel Xeon).", "r²SCAN single point, 12 runs (spin-polarised): from 13 s to 2.1 min (both of those: 19 atoms, 100 k-points, light settings) on 16 vCPUs (Intel Xeon), summing to 10 min.", "r²SCAN relaxation (19 atoms, 5×5×5 k-mesh, spin-polarised, 7 steps): 30 s on 16 vCPUs (Intel Xeon).", "r²SCAN single point with band energies, 3 runs (19 atoms, 250 k-points, spin-polarised): from 24 s (bands at 15 k-points) to 49 s (bands at 18 k-points) on 16 vCPUs (Intel Xeon), summing to 2.0 min.", "r²SCAN single point with density of states (19 atoms, 54 k-points, 432-point k-mesh for the density of states, spin-polarised): 23 s on 16 vCPUs (Intel Xeon).", "r²SCAN+SOC single point with density of states (19 atoms, 54 k-points, 432-point k-mesh for the density of states): 90 s on 16 vCPUs (Intel Xeon).", "Together these used 4.0 vCPU-hours."]}}